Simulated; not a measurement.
{"formula": "NaTiSe4", "space_group": "P2_1/c", "property": "Bader charges", "method": {"name": "r²SCAN, with Bader's analysis of the density", "program": "our DFT code", "known_error": "In our tests on over 100 crystals, our DFT code's and VASP's mean charges of an element differed by 0.01 e in the median, and by about 0.3 e at most, in perchlorates, where our DFT code's match a calculation with all the electrons."}, "notes": ["Sites are numbered by element in the order of the structure's list, and are given only where an element's atoms differ by 0.05 e or more.", "A Bader charge is not an oxidation state: in a salt it's usually smaller, and in an alloy it also counts how the atoms share the space.", "Our own script averages the atoms' charges, and gives any maximum of the density on a bond between two like atoms of a non-metal or metalloid to those atoms.", "The remaining notes are on the crystal's structure and ground state.", "The gap in r²SCAN is typically 20 to 30% too narrow, by our tests."], "structure": {"cell": {"a": 13.004, "b": 7.276, "c": 13.14, "beta": 106.33}, "sites": [["Na", "4e", 0.0378, 0.1661, 0.1177], ["Na", "4e", 0.403, 0.1817, 0.1299], ["Ti", "4e", 0.2317, 0.7244, 0.1155], ["Ti", "4e", 0.2809, 0.7, 0.3745], ["Se", "4e", 0.0484, 0.5864, 0.1046], ["Se", "4e", 0.1005, 0.6923, 0.7421], ["Se", "4e", 0.1765, 0.5173, 0.5004], ["Se", "4e", 0.2316, 0.0044, 0.4639], ["Se", "4e", 0.2527, 0.0838, 0.7542], ["Se", "4e", 0.377, 0.629, 0.7698], ["Se", "4e", 0.395, 0.6407, 0.0474], ["Se", "4e", 0.4082, 0.0761, 0.9014]], "relaxed_in": "r²SCAN", "starting_structure": "a measured one from the Crystallography Open Database"}, "values": {"mean_charges_e": {"Na": 0.88, "Ti": 1.67, "Se": -0.64}, "charges_of_unlike_sites_e": {"Se1": -0.49, "Se2": -0.59, "Se3": -1.08, "Se4": -0.45, "Se5": -0.53, "Se6": -0.99, "Se7": -0.42, "Se8": -0.55}, "mean_basin_volumes_Å3": {"Na": 10.5, "Ti": 9.7, "Se": 32.2}}, "ground_state": {"method": "r²SCAN", "program": "our DFT code", "energy_above_hull_meV_per_atom": 1, "magnetic_order": "none"}, "run_times": {"this_property": ["Our DFT code, r²SCAN single point with Bader charges (48 atoms, 36 k-points): 83 s on 16 vCPUs (Intel Xeon)."]}}